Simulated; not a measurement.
{"formula": "CaIrO3", "space_group": "Cmcm", "property": "the elastic constants, and the bulk, shear and Young's moduli", "method": {"name": "small strains, starting from the crystal as relaxed in revTPSS", "program": "VASP 6.6.1", "run_in": "revTPSS", "as_run": ["VASP strained the relaxed crystal, in revTPSS."], "in_general": "The cell is strained slightly along each independent direction, its atoms are relaxed, and the elastic constants are read from the stresses, in the ground state's own method and magnetic order. The moduli are Hill's means for a dense polycrystal at 0 K. They say how a perfect crystal gives at first, and nothing of when it yields or breaks. Our DFT code, VASP or ABINIT gives the forces and stresses, and our own scripts fit the constants to them. Outside our DFT code they also relax the atoms, and they correct VASP's stress for its cutoff.", "caveats": ["The ground state's runs didn't search the filling of the open d or f shell, so a state of lower energy, perhaps with a gap, may have been missed."]}, "notes": ["VASP strained the relaxed crystal, in revTPSS."], "values": {"bulk_modulus_in_GPa": null, "shear_modulus_in_GPa": null, "Young's_modulus_in_GPa": null}, "structure": {"cell": {"a": 3.18, "b": 9.743, "c": 7.307}, "sites": [["Ca", "4c", 0, 0.2477, 0.25], ["Ir", "4a", 0, 0, 0], ["O", "4c", 0, 0.9221, 0.25], ["O", "8f", 0, 0.3736, 0.5504]], "relaxed_in": "revTPSS", "starting_structure": "a measured one from the Crystallography Open Database"}, "notes_on_the_results": {"notes": ["Stiffness: no result. A strained cell's calculation didn't finish."]}, "run_times": {"this_calculation": ["The learned potential PET-OMat, finite-difference Hessian to precondition DFT's relaxation (20 atoms): 13 s on 4 vCPUs (Intel Xeon).", "VASP, revTPSS relaxation in a fixed cell for the elastic constants, unfinished (20 atoms, 1,296 k-points, spin-polarised): 5.0 h on 32 vCPUs (AMD EPYC).", "Together these used 160 vCPU-hours."]}}